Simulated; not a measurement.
{"property": "core-level binding energies and their shifts (XPS)", "surface": "bare bixbyite Y₂O₃(111)", "species": "MoO2Cl2 (dichlorodioxomolybdenum), after a reaction on the surface. It is split into ClMoO2 (bonded to the surface's O and Y) and Cl (bonded to the surface's Y). Within the adsorbate 1 Mo–Cl bond opened.", "structure_from": "r²SCAN+rVV10 in our DFT code relaxed it, after a search with a learned potential. That search was for the whole adsorbate and met this product on the way, so other products may lie lower, and the barrier to it wasn't calculated. In that functional it lies at -4.35 eV from the clean slab and the free adsorbate.", "series": ["Core levels of the products of the adsorption of compounds of Mo on bare bixbyite Y₂O₃(111), changing the ligands", "Core levels of the products of the adsorption of MoO2Cl2 on bare oxides, changing the oxide", "Core levels of the products of the adsorption of MoO2Cl2 on bixbyite Y₂O₃(111), changing how the surface is ended"], "slab": "The slab was cut from the bulk crystal, with 3 trilayers, of which the lowest is held. Its back is bare and relaxed. Here its cell has 74 O, 48 Y, Mo and 2 Cl in all, on 1.94 nm², which makes 0.52 of the added species per nm².", "definition": "A binding energy is the energy that takes one electron out of that atom's core shell, with the other electrons relaxed and the nuclei held, as in the main line of an X-ray photoelectron spectrum (XPS). It counts from the clean face's vacuum level, with the substrate's own lines held where they are on the clean face, as spectra are aligned in practice. A measured spectrum counts from the sample's Fermi level, and so lies several eV lower, so it's the distances between the lines here, the substrate's included, that compare with one. A shift is this line less the other, so that a positive one is a higher binding energy. Its initial-state part is the change in the depth of the shell's Kohn–Sham level without a hole, and its final-state part is the rest, which is negative where the hole is better screened. Satellites, multiplets and vibrations are left out.", "method": "Plane-wave PAW DFT in VASP 6.6.1, in r²SCAN, HSE06 and PBEsol, all on that one structure, with a cutoff of 450 eV, real-space projectors, Gaussian smearing of 0.05 eV, the Γ point, and the Coulomb kernel cut off across the vacuum. The PAW files are O, Y_sv, Mo_sv and Cl_GW. Each energy is the difference of two self-consistent total energies, with and without the hole (ΔSCF). The hole is spherical and has no spin, and the rest of the core is frozen. The runs have no spin. The electron leaves the slab. Our own classical correction turns the thin slab, with a hole in every cell, into a thick solid with one hole. It treats the hole as a charge in a layered dielectric (after Komsa and Pasquarello, Phys. Rev. Lett. 110, 095505, 2013), whose permittivity is the slab's own answer to a field in r²SCAN. With a hole the bands' fillings are held, with few or no empty bands, so VASP's warnings of too few bands and of their order are expected. The energy is minimised until a step gains under 3 meV, or for at most 16 steps (twice, if those still gain over 30), in PBEsol from the ground state's orbitals, and then in each other functional from the last one's. That aims at the state which grows out of the ground state, though where the hole pulls an empty level down, electrons can drift into it. Charges are Bader's, from critic2, and count the hole's own. They're only a rough guide to a shift, since a hole makes its atom's basin swell, and the border between two atoms of one element moves easily. So a species' gain of Bader electrons overstates what the hole draws from the slab, most of all where its atom is bonded to the surface. A bond here is a distance within about 0.4 Å of the sum of two covalent radii.", "scale": "", "known_errors": "Our lab check was on OH, water and small molecules on oxides, half of them on TiO₂. r²SCAN missed 14 measured shifts between two lines of one element in one sample by 0.30 eV on average, or 11% of their mean size (HSE06 by 0.31 eV and PBEsol by 0.29 eV), and by 1.1 at most, and had the right sign in 14 of the 14 of 0.2 eV or more. It missed 4 distances between lines of unlike elements by 0.34 eV on average, or 0.16% (HSE06 by 0.26 eV and PBEsol by 0.53 eV), and by 0.5 at most. That met our own marks. It had no case like this one, with such a species on this sort of substrate, so these values' errors may be larger. A transition metal's own line in a compound is less sure: r²SCAN missed 6 measured shifts of Ti, Cr, Fe and Co between gases by 0.45 eV on average, or 18% (HSE06 by 0.30 eV). The scale of Mo and Y is set in a metallic crystal, and carries over to other materials less well. On such scales r²SCAN's binding energies of gases were off from measurements by -0.1 to +0.1 eV for Sn, -1.2 to -0.3 eV for Ti, -1.1 to -0.3 eV for Cr, +0.3 to +0.4 eV for Fe and +0.2 to +0.9 eV for Co (at most 0.3%), and no other element was tested. A distance between such a line and another element's has that error too, and shifts between like compounds should be surer. On the molecules by which we chose the PAW files, r²SCAN's shifts differed on average from those of all-electron PySCF, whose whole core relaxes, by 0.17 eV for Mo (3%; 4 molecules; 0.04 eV in the final-state part alone), 0.09 eV for Cl (3%; 7 molecules; 0.03 eV in the final-state part alone), 0.03 eV for O (2%; 8 molecules; 0.05 eV in the final-state part alone) and 0.01 eV for Y (1%; 3 molecules; 0.03 eV in the final-state part alone). In tests on a few insulators and semiconductors, a line moved by 0.03 eV on average and 0.16 at most with the holes twice as far apart, at the same coverage (21 holes, in PBEsol); by 0.03 eV on average and 0.10 at most with a thicker slab (9 holes, in PBEsol); by 0.01 eV on average and 0.08 at most with a finer k-mesh (15 holes, in PBEsol); by 0.03 eV on average and 0.13 at most with a cutoff of 600 eV and exact projectors (9 holes, in r²SCAN). Between our thin slabs of one compound, the distance of the substrate's own lines from each other varies by up to about 0.4 eV (0.7 in SrTiO₃). No shift of a surface species from a free molecule was checked against measurements, and such a one also has the error of the face's vacuum level. The lines are for this coverage, and include the field of the species in the other cells. In three PBEsol tests outside metals, a quarter of the coverage moved a line by 0.14 to 0.37 eV, or 14 to 27% of the species' change to the vacuum level. A line also depends on its structure: bonds 0.02 Å shorter moved one molecule's Hf 4f by 0.22 eV.", "substrate": {"about": "Its own lines are of a hole on one atom near the clean slab's middle, which is only 4 Å under its outermost atoms, moved by their initial-state shifts to the mean of that element's atoms there.", "binding_energy_eV": {"Y 3d5/2": {"r²SCAN": 160.76, "HSE06": 160.86, "PBEsol": 160.67}, "O 1s": {"r²SCAN": 533.81, "HSE06": 533.75, "PBEsol": 534.05}}, "standard_deviation_of_those_atoms'_levels_in_r²SCAN_eV": {"Y": 0.09, "O": 0.18}, "electronic_permittivity_in_the_slab's_middle_in_r²SCAN": 3.9, "change_of_the_vacuum_level_from_the_clean_face's_in_r²SCAN_eV": 0.9}, "lines": [{"line": "Mo 3d5/2", "atom": "Mo1", "which_is": "Mo in ClMoO2, bonded to 2 O and Cl, and to 2 O of the surface", "atoms_like_it_with_itself": 1, "bond_lengths_ang": {"O": [1.68, 1.76], "Cl": [2.45], "surface O": [1.96, 2.0]}, "height_over_the_clean_face's_outermost_heavy_atom_ang": 1.2, "doubt": "Its energy was slow to settle, probably as electrons drifted into a level that the hole pulls down. So every functional's value may include some or all of that transfer, and a measured line may be split, or lie higher. The functionals differ by over 1 eV, which is far more than usual.", "binding_energy_eV": {"r²SCAN": 236.73, "HSE06": 237.61, "PBEsol": 236.29}, "shifts": [{"from": "free MoO2Cl2's Mo bonded to 2 O and 2 Cl", "eV": {"r²SCAN": -2.89, "HSE06": -2.66, "PBEsol": -2.85}, "initial-state_part_in_r²SCAN_eV": -1.15, "final-state_part_in_r²SCAN_eV": -1.74}], "in_r²SCAN": {"bader_charge_without_and_with_the_hole_e": [2.59, 2.26], "species'_gain_of_bader_electrons_with_the_hole": 0.71, "correction_for_the_hole's_images_already_included_eV": 1.74}}, {"line": "Cl 2p3/2", "atom": "Cl2", "which_is": "Cl, bonded to 3 Y of the surface", "atoms_like_it_with_itself": 1, "bond_lengths_ang": {"surface Y": [2.89, 2.91, 2.92]}, "height_over_the_clean_face's_outermost_heavy_atom_ang": 0.9, "binding_energy_eV": {"r²SCAN": 203.18, "HSE06": 203.17, "PBEsol": 203.23}, "shifts": [{"from": "free MoO2Cl2's Cl bonded to Mo", "eV": {"r²SCAN": -3.36, "HSE06": -3.42, "PBEsol": -3.34}, "initial-state_part_in_r²SCAN_eV": -2.38, "final-state_part_in_r²SCAN_eV": -0.98}], "in_r²SCAN": {"bader_charge_without_and_with_the_hole_e": [-0.81, 0.0], "species'_gain_of_bader_electrons_with_the_hole": 0.16, "correction_for_the_hole's_images_already_included_eV": 1.76}}, {"line": "O 1s", "atom": "O3", "which_is": "O in ClMoO2, bonded to Mo, and to Y of the surface", "atoms_like_it_with_itself": 1, "bond_lengths_ang": {"Mo": [1.76], "surface Y": [2.43]}, "height_over_the_clean_face's_outermost_heavy_atom_ang": 1.4, "doubt": "Its energy was slow to settle, probably as electrons drifted into a level that the hole pulls down. So every functional's value may include some or all of that transfer, and a measured line may be split, or lie higher. ", "binding_energy_eV": {"r²SCAN": 534.87, "HSE06": 534.96, "PBEsol": 534.98}, "shifts": [{"from": "the substrate's own line", "eV": {"r²SCAN": 1.06, "HSE06": 1.21, "PBEsol": 0.93}, "initial-state_part_in_r²SCAN_eV": 1.28, "final-state_part_in_r²SCAN_eV": -0.22}, {"from": "free MoO2Cl2's O bonded to Mo", "eV": {"r²SCAN": -3.52, "HSE06": -3.48, "PBEsol": -3.49}, "initial-state_part_in_r²SCAN_eV": -2.07, "final-state_part_in_r²SCAN_eV": -1.45}], "in_r²SCAN": {"bader_charge_without_and_with_the_hole_e": [-0.97, -0.65], "species'_gain_of_bader_electrons_with_the_hole": 0.43, "correction_for_the_hole's_images_already_included_eV": 1.79}}, {"line": "Cl 2p3/2", "atom": "Cl4", "which_is": "Cl in ClMoO2, bonded to Mo, and to Y of the surface", "atoms_like_it_with_itself": 1, "bond_lengths_ang": {"Mo": [2.45], "surface Y": [2.88]}, "height_over_the_clean_face's_outermost_heavy_atom_ang": 2.0, "binding_energy_eV": {"r²SCAN": 203.34, "HSE06": 203.41, "PBEsol": 203.38}, "shifts": [{"from": "free MoO2Cl2's Cl bonded to Mo", "eV": {"r²SCAN": -3.2, "HSE06": -3.18, "PBEsol": -3.19}, "initial-state_part_in_r²SCAN_eV": -2.1, "final-state_part_in_r²SCAN_eV": -1.1}], "in_r²SCAN": {"bader_charge_without_and_with_the_hole_e": [-0.65, 0.04], "species'_gain_of_bader_electrons_with_the_hole": 0.27, "correction_for_the_hole's_images_already_included_eV": 1.88}}, {"line": "O 1s", "atom": "O5", "which_is": "O in ClMoO2, bonded to Mo", "atoms_like_it_with_itself": 1, "bond_lengths_ang": {"Mo": [1.68]}, "height_over_the_clean_face's_outermost_heavy_atom_ang": 2.4, "binding_energy_eV": {"r²SCAN": 535.51, "HSE06": 535.64, "PBEsol": 535.57}, "shifts": [{"from": "the substrate's own line", "eV": {"r²SCAN": 1.7, "HSE06": 1.89, "PBEsol": 1.52}, "initial-state_part_in_r²SCAN_eV": 1.86, "final-state_part_in_r²SCAN_eV": -0.16}, {"from": "free MoO2Cl2's O bonded to Mo", "eV": {"r²SCAN": -2.88, "HSE06": -2.8, "PBEsol": -2.9}, "initial-state_part_in_r²SCAN_eV": -1.49, "final-state_part_in_r²SCAN_eV": -1.39}], "in_r²SCAN": {"bader_charge_without_and_with_the_hole_e": [-0.77, -0.5], "species'_gain_of_bader_electrons_with_the_hole": 0.44, "correction_for_the_hole's_images_already_included_eV": 1.83}}, {"line": "Y 3d5/2", "atom": "Y6", "which_is": "surface Y bonded to 5 O, and to Cl of the species", "atoms_like_it_with_itself": 3, "bond_lengths_ang": {"O": [2.17, 2.19, 2.22, 2.32, 2.38], "species Cl": [2.88]}, "height_over_the_clean_face's_outermost_heavy_atom_ang": -0.8, "binding_energy_eV": {"r²SCAN": 160.91, "HSE06": 161.04, "PBEsol": 160.79}, "shifts": [{"from": "the substrate's own line", "eV": {"r²SCAN": 0.15, "HSE06": 0.17, "PBEsol": 0.12}, "initial-state_part_in_r²SCAN_eV": 0.08, "final-state_part_in_r²SCAN_eV": 0.07}], "in_r²SCAN": {"bader_charge_without_and_with_the_hole_e": [2.18, 2.5], "range_of_the_like_atoms'_initial-state_shifts_from_this_one_eV": [-0.18, 0.12], "correction_for_the_hole's_images_already_included_eV": 1.65}}, {"line": "Y 3d5/2", "atom": "Y7", "which_is": "surface Y bonded to 5 O, and to Cl of the species", "atoms_like_it_with_itself": 1, "bond_lengths_ang": {"O": [2.16, 2.21, 2.25, 2.3, 2.49], "species Cl": [2.92]}, "height_over_the_clean_face's_outermost_heavy_atom_ang": -1.1, "binding_energy_eV": {"r²SCAN": 161.51, "HSE06": 161.64, "PBEsol": 161.37}, "shifts": [{"from": "the substrate's own line", "eV": {"r²SCAN": 0.76, "HSE06": 0.78, "PBEsol": 0.7}, "initial-state_part_in_r²SCAN_eV": 0.75, "final-state_part_in_r²SCAN_eV": 0.01}], "in_r²SCAN": {"bader_charge_without_and_with_the_hole_e": [2.2, 2.49], "correction_for_the_hole's_images_already_included_eV": 1.61}}, {"line": "O 1s", "atom": "O8", "which_is": "surface O bonded to 3 Y, and to Mo of the species", "atoms_like_it_with_itself": 2, "bond_lengths_ang": {"Y": [2.32, 2.38, 2.72], "species Mo": [2.0]}, "height_over_the_clean_face's_outermost_heavy_atom_ang": -0.1, "binding_energy_eV": {"r²SCAN": 534.58, "HSE06": 534.6, "PBEsol": 534.72}, "shifts": [{"from": "the substrate's own line", "eV": {"r²SCAN": 0.77, "HSE06": 0.85, "PBEsol": 0.68}, "initial-state_part_in_r²SCAN_eV": 0.84, "final-state_part_in_r²SCAN_eV": -0.07}], "in_r²SCAN": {"bader_charge_without_and_with_the_hole_e": [-1.33, -0.83], "range_of_the_like_atoms'_initial-state_shifts_from_this_one_eV": [0.0, 0.21], "correction_for_the_hole's_images_already_included_eV": 1.73}}, {"line": "Y 3d5/2", "atom": "Y9", "which_is": "surface Y bonded to 5 O, and to O of the species", "atoms_like_it_with_itself": 1, "bond_lengths_ang": {"O": [2.16, 2.23, 2.23, 2.31, 2.41], "species O": [2.43]}, "height_over_the_clean_face's_outermost_heavy_atom_ang": -1.0, "binding_energy_eV": {"r²SCAN": 161.22, "HSE06": 161.35, "PBEsol": 161.08}, "shifts": [{"from": "the substrate's own line", "eV": {"r²SCAN": 0.46, "HSE06": 0.49, "PBEsol": 0.41}, "initial-state_part_in_r²SCAN_eV": 0.4, "final-state_part_in_r²SCAN_eV": 0.06}], "in_r²SCAN": {"bader_charge_without_and_with_the_hole_e": [2.2, 2.51], "correction_for_the_hole's_images_already_included_eV": 1.63}}], "agreement_of_the_functionals": {"shifts_whose_sign_they_agree_on": 11, "shifts_whose_sign_they_disagree_on": 0, "their_mean_span": "0.14 eV, or 7% of the shifts' mean size"}, "clean_face's_top_atoms'_binding_energies_in_r²SCAN_eV": ["O bonded to 3 Y, 0.3 Å deep: 533.09", "Y bonded to 6 O, 1.0 Å deep: 160.40", "Y bonded to 5 O, 0.8 Å deep: 160.79", "O bonded to 4 Y, 1.6 Å deep: 533.54"], "structure": {"about": "In Å, with z along the outward normal. The atoms with lines are numbered, and the rest of the species and the slab's nearest atoms follow.", "cell_ang": [[14.966, 0.0, 0.0], [-7.483, 12.961, 0.0], [0.0, 0.0, 21.0]], "atoms": ["Mo1 0.00 0.00 0.00", "Cl2 -3.43 3.78 -0.30", "O3 -1.15 -1.31 0.22", "Cl4 1.87 -1.32 0.89", "O5 -0.20 1.12 1.23", "Y6 2.33 -1.53 -1.94", "Y7 -3.26 1.66 -2.31", "O8 1.44 0.57 -1.26", "Y9 -1.66 -1.62 -2.14", "O -1.16 0.63 -1.45", "O -2.04 -3.65 -2.80", "O -5.15 2.65 -2.66", "O 4.02 -2.86 -1.69", "O 0.37 -2.49 -1.83", "O -1.74 3.11 -2.99", "O 2.02 -1.64 -4.14", "O -1.46 -1.26 -4.33", "O -3.42 1.47 -4.54", "O -3.71 -0.59 -2.41", "O 4.07 -0.16 -2.67", "Y 0.20 2.17 -2.40", "Y 3.66 1.96 -1.98", "Y -5.38 4.95 -2.09", "Y -1.41 5.13 -1.90", "O 2.18 2.87 -3.23", "O -3.37 5.74 -2.88", "Y -1.46 -3.53 -4.97", "Y -1.70 2.81 -5.20", "Y 5.82 -1.64 -2.17", "Y -5.12 2.93 -4.98", "Y 3.96 -0.70 -4.94", "Y 0.03 -4.70 -1.98", "Y -3.57 -0.73 -4.97"]}, "run_times": ["the ground state of a slab in VASP, in PBEsol and then r²SCAN and then HSE06, with its answer to a field (125 atoms): 5,079 s on 16 vCPUs (AMD EPYC).", "a core hole of a slab in VASP, in PBEsol and then r²SCAN and then HSE06, 9 runs (125 atoms): 2,380 to 4,896 s each on 16 vCPUs (AMD EPYC, Intel Xeon)."]}